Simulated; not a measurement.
{"formula": "TlLaZnTe3", "space_group": "Cmcm", "property": "Bader charges", "method": {"name": "r²SCAN+rVV10, with Bader's analysis of the density", "program": "our DFT code", "known_error": "In our tests on over 100 crystals, our DFT code's and VASP's mean charges of an element differed by 0.01 e in the median, and by about 0.3 e at most, in perchlorates, where our DFT code's match a calculation with all the electrons."}, "notes": ["A Bader charge is not an oxidation state: in a salt it's usually smaller, and in an alloy it also counts how the atoms share the space.", "Our own script averages the atoms' charges, and gives any maximum of the density on a bond between two like atoms of a non-metal or metalloid to those atoms.", "The values leave out spin–orbit coupling.", "The remaining notes are on the crystal's structure and ground state.", "The gap in r²SCAN+rVV10 is typically 20 to 30% too narrow, by our tests.", "With spin–orbit coupling a gap in r²SCAN+rVV10 is usually too narrow, so it needn't be nearer the real one than the gap without."], "structure": {"cell": {"a": 4.469, "b": 15.05, "c": 12.036}, "sites": [["Tl", "4c", 0, 0.2468, 0.25], ["La", "4a", 0, 0, 0], ["Zn", "4c", 0, 0.537, 0.25], ["Te", "4c", 0, 0.9277, 0.25], ["Te", "8f", 0, 0.3589, 0.5725]], "relaxed_in": "r²SCAN+rVV10", "starting_structure": "a calculated one from the Open Quantum Materials Database"}, "values": {"mean_charges_e": {"Tl": 0.53, "La": 1.72, "Zn": 0.49, "Te": -0.91}, "mean_basin_volumes_Å3": {"Tl": 31.9, "La": 23.1, "Zn": 16.7, "Te": 43.6}}, "ground_state": {"method": "r²SCAN+rVV10", "program": "our DFT code", "energy_above_hull_meV_per_atom": 31, "magnetic_order": "none"}, "run_times": {"this_property": ["Our DFT code, r²SCAN+rVV10 single point with Bader charges (12 atoms, 96 k-points): 28 s on 4 vCPUs (Intel Xeon)."]}}